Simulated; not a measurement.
{"formula": "CuAu3", "space_group": "Pm-3m", "property": "lattice thermal conductivity", "of": {"temperature_K": 300}, "method": {"name": "the phonons' Boltzmann equation with three-phonon, four-phonon and isotope scattering but none by electrons, and wave-like tunnelling between branches, on forces from r²SCAN", "program": "The DFT code, phono3py 4.13 and FourPhonon 1.3, with our own scripts for the force constants", "known_error": "In our tests near 300 K, some in PBEsol, crystals that were too anharmonic for this method or had imaginary modes came out at 0.3 to 4 times the measured value."}, "notes": ["In r²SCAN the crystal has no gap, or one of under 0.1 eV. Heat that electrons carry, which is most of a good metal's, is left out, and so is their scattering of phonons. In our test, InAs, InSb and black phosphorus, whose calculated gaps are under 0.1 eV, came within 13% of their measured conductivities. Cu, TiC and θ-TaN came within 15% of the lattice's part in published calculations that have that scattering, but W was 4 times as high. Al was about 2 to 3.5 times as high as published even without it.", "The supercells' electrons are smeared by 0.2 eV, which weakens any anomaly that comes from the Fermi surface.", "Wavevectors q are in the reciprocal axes of the conventional cell.", "The values leave out spin–orbit coupling.", "The remaining notes are on the crystal's structure and ground state.", "A real form can lie above another if it is made at high pressure or temperature. DFT can also misrank two forms, as r²SCAN puts rutile above anatase, and hcp Co above bcc."], "caution": "Some of these results are doubtful; see the notes after them.", "values": {"conductivity_W_per_m_K": null}, "structure": {"cell": {"a": 4.01}, "sites": [["Cu", "1a", 0, 0, 0], ["Au", "3c", 0, 0.5, 0.5]], "relaxed_in": "r²SCAN", "starting_structure": "a measured one from the Crystallography Open Database"}, "ground_state": {"method": "r²SCAN", "program": "dft", "energy_above_hull_meV_per_atom": 13, "magnetic_order": "none"}, "notes_on_the_results": {"notes": ["The conductivity isn't settled, since at 300 K the calculated widths of its phonons are on average 9.2% of their frequencies, and we trust this perturbation theory only up to 8%. The fitted force constants give no imaginary phonon.", "The solution itself came to 1.25 W/(m K), as a mean over directions. That and the figures below may be far off, and count as no values. In our tests, crystals that were too anharmonic mostly came out at 0.4 to 0.9 times their measured conductivities, but CuI at 4 times. The force constants were fitted to the forces in 72 randomly displaced supercells, without the long-range forces of Born charges, which need a gap.", "The heat capacity is 2.52 MJ/(m³ K). In displacements as large as classical thermal motion's, the cubic forces are 23% of the harmonic ones. The strongest bonds set that figure, which says little of a loosely held atom. Over all the modes, most of which carry little heat, the phonons' widths are on average 9.2% of their frequencies. Four-phonon collisions make 16% of the scattering of those that carry the heat.", "Half of the heat is carried by phonons below 41 cm⁻¹, and nine tenths below 107, in a spectrum that reaches 182. Half is carried by free paths of over 5.7 nm, in modes that hold 1.5% of the heat capacity. Half is carried by phonons that are faster than 1.5 km/s, and half by those that live longer than 3.0 ps. These medians follow whichever modes still carry the heat, so more scattering can raise them.", "By frequency, in steps of 20 cm⁻¹ from zero, the shares of the heat are 26, 22, 23, 10, 7, 6 and 3%, with 3% above 140. By branch, counted from the lowest at each wavevector, the first 6 carry 19, 20, 38, 3, 1 and 5%, and the other 6 together 13%.", "These are the 8 modes with the largest shares of the heat on this mesh of 3,375 wavevectors, each with its number of equivalent wavevectors, its frequency, speed and lifetime, and their joint share: branch 3 at q = (1/15, 0, 0), ×6, 18 cm⁻¹, 3.2 km/s, 56 ps, 11.1%; branch 3 at q = (1/15, 1/15, 0), ×12, 26 cm⁻¹, 3.3 km/s, 13 ps, 4.7%; branch 3 at q = (2/15, 1/15, 0), ×24, 41 cm⁻¹, 3.2 km/s, 5.7 ps, 3.0%; branch 3 at q = (2/15, 1/15, 1/15), ×24, 45 cm⁻¹, 3.2 km/s, 4.4 ps, 2.3%; branch 3 at q = (1/15, 1/15, 1/15), ×8, 33 cm⁻¹, 3.4 km/s, 8.4 ps, 1.9%; branch 2 at q = (1/15, 0, 0), ×6, 9 cm⁻¹, 1.6 km/s, 39 ps, 1.9%; branch 1 at q = (1/15, 0, 0), ×6, 9 cm⁻¹, 1.6 km/s, 39 ps, 1.9%; branch 1 at q = (2/15, 1/15, 0), ×24, 16 cm⁻¹, 1.5 km/s, 16 ps, 1.8%. The modes nearest Γ also stand for the longer waves that the mesh misses, so their shares, and those of the lowest frequencies, depend on the mesh. The four-phonon rates are sampled at random, so the lifetime and share of a mode that is scattered mostly that way can be far off.", "It would be 17% higher without four-phonon scattering, the same with one isotope of each element, and 1% higher by relaxation times. Tunnelling between modes gives 14% of it, or 0.17 W/(m K), which is left out of the shares of the heat above. Tunnelling isn't calculated again for any figure in grains, with one isotope or without four-phonon scattering. Our own correction for the longest sound waves, which phono3py's mesh samples poorly, gives 9% of the conductivity. In grains of 100 nm, whose walls scatter every phonon, it is 1.06 W/(m K), or 85% as much.", "At 300 K its phonons are strongly damped. Heat then also shifts their frequencies, which is left out, and can change the value by a third or more.", "A separate calculation of its harmonic spectrum, by frozen waves, found no imaginary mode at its own wavevectors.", "The remaining notes are on the crystal's structure and ground state.", "Another structure of this formula, one from Alexandria in space group P4/mmm, lies 10 meV per atom below the crystal."]}, "run_times": {"this_property": ["Drawing of randomly displaced supercells: 1 s on 4 vCPUs (AMD EPYC).", "r²SCAN single point, 74 runs: from 10 s (16 atoms, 75 k-points) to 1.8 min (32 atoms, 80 k-points) on 16 vCPUs, summing to 40 min.", "r²SCAN single point, 2 runs (16 atoms, 4×4×4 k-mesh): 81 to 84 s each on 4 vCPUs (AMD EPYC).", "phono3py and FourPhonon, phonon Boltzmann transport with three-phonon scattering and randomly sampled four-phonon processes, after a fit of force constants to given forces (4 atoms, 3,375 three-phonon q-points): 81 s on 16 vCPUs (Intel Xeon).", "Together these used 11 vCPU-hours."]}}